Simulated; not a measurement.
{"material": "TiAl(101) on Ta-ended TaN(0001) (ε-TaN structure)", "family": "metal films on ceramics with which they would react", "design": {"metal": "TiAl(101)", "substrate": "epsilon-TaN(0001):Ta"}, "interface": "TiAl(101) on Ta-ended TaN(0001) (ε-TaN structure)", "metal_structure": "L1₀", "model": "A clean film on a clean face, at 0 K. It is strained to a common cell with at least six of its atoms to a layer, and never to a smaller one or a multiple of that, even where the two lattices match, so it usually meets the face at many different sites. The work of adhesion is the work to part them, or twice the metal's surface energy if that is less. The contact angle follows from it by the Young–Dupré equation.", "method": "r²SCAN+rVV10 with PAW at 450 eV, in the DFT code. The learned potential PET-MAD searched for the face's reconstruction and the film's placing, and DFT relaxed the lowest that it found, with the ceramic's lower half held and the film's outer layers rigid. There is no dipole correction. Each material's crystal and surface energy, and an insulator's band edges, were calculated once beforehand, and aren't among this design's timed runs.", "check_against_measurements": {"summary": "This method failed its check. On 45 pairs that would react, changes in the work of adhesion were 1.3 J/m² from those of liquid drops, mostly read at second hand, where 0.45 was allowed and predicting none gives 0.94. Under half of the large changes had the right sign. The drops' works were divided by 0.78, for temperature. A real drop lies on the products of its reaction, while this film lies on the unreacted crystal. The angle was not scored, and the height and any barrier are unchecked.", "properties": {}}, "warnings": ["This face's ending names its highest atoms, or an ionic crystal's highest cation, which needn't make up its whole outer plane.", "The film is perfectly ordered, and none of its elements is let gather at a face. Its contact angle is only formal."], "work_of_adhesion_J_per_m2": 4.09, "work_to_part_J_per_m2": 4.86, "work_to_part_before_sides_relax_J_per_m2": 5.01, "work_to_part_by_PET_MAD_J_per_m2": 4.54, "given_back_as_sides_relax_J_per_m2": {"film": 0.1, "ceramic": 0.04}, "contact_angle_degrees": 0, "metal_surface_energy_J_per_m2": 2.05, "ceramic_surface_energy_mean_of_both_faces_J_per_m2": 3.96, "first_layer_above_highest_ceramic_atom_angstrom": 2.22, "first_layer_to_nearest_ceramic_atom": {"Al–Ta": {"least_angstrom": 2.7, "mean_angstrom": 2.76, "film_atoms": 10, "film_atoms_near_the_least": 10, "near_means_within_angstrom": 0.35}, "Al–N": {"least_angstrom": 3.61, "mean_angstrom": 3.83, "film_atoms": 10, "film_atoms_near_the_least": 10, "near_means_within_angstrom": 0.35}, "Ti–Ta": {"least_angstrom": 2.72, "mean_angstrom": 2.77, "film_atoms": 10, "film_atoms_near_the_least": 10, "near_means_within_angstrom": 0.35}, "Ti–N": {"least_angstrom": 3.73, "mean_angstrom": 3.86, "film_atoms": 10, "film_atoms_near_the_least": 10, "near_means_within_angstrom": 0.35}}, "in_the_top_angstrom_of_a_cell_of_the_bare_face": "2 Ta", "area_angstrom2": 139.9, "film_principal_strains": [0.0519, -0.0391], "angle_as_laid_between_film_shortest_in_plane_bond_and_face_shortest_repeat_degrees": 30.0, "k_mesh": [5, 1, 1], "crystals": ["TaN is indexed in P-62m, with a = 5.189 Å, c = 2.904 Å, as DFT relaxed it. It started from the Crystallography Open Database's entry 2106407, which PET-MAD relaxed first.", "TiAl is indexed in P4/mmm, with a = 2.806 Å, c = 4.057 Å, as DFT relaxed it. It started from the Materials Project's entry mp-1953, which PET-MAD relaxed first."], "structure_relaxed_by_PET_MAD": {"cell_angstrom": [[5.189, 0.0, 0.0], [0.0, 26.963, 0.0], [0.0, 0.0, 27.332]], "elements": ["Ta", "Ta", "Ta", "Ta", "Ta", "Ta", "N", "N", "N", "N", "N", "N", "N", "N", "N", "N", "N", "N", "N", "N", "N", "N", "N", "N", "Ta", "Ta", "Ta", "Ta", "Ta", "Ta", "Ta", "Ta", "Ta", "Ta", "Ta", "Ta", "Ta", "Ta", "Ta", "Ta", "Ta", "Ta", "N", "N", "N", "N", "N", "N", "N", "N", "N", "N", "N", "N", "N", "N", "N", "N", "N", "N", "Ta", "Ta", "Ta", "Ta", "Ta", "Ta", "Ta", "Ta", "Ta", "Ta", "Ta", "Ta", "Ta", "Ta", "Ta", "Ta", "Ta", "Ta", "N", "N", "N", "N", "N", "N", "N", "N", "N", "N", "N", "N", "N", "N", "N", "N", "N", "N", "Ta", "Ta", "Ta", "Ta", "Ta", "Ta", "Ta", "Ta", "Ta", "Ta", "Ta", "Ta", "Ti", "Ti", "Ti", "Ti", "Ti", "Ti", "Ti", "Ti", "Ti", "Ti", "Al", "Al", "Al", "Al", "Al", "Al", "Al", "Al", "Al", "Al", "Ti", "Ti", "Ti", "Ti", "Ti", "Ti", "Ti", "Ti", "Ti", "Ti", "Al", "Al", "Al", "Al", "Al", "Al", "Al", "Al", "Al", "Al", "Ti", "Ti", "Ti", "Ti", "Ti", "Ti", "Ti", "Ti", "Ti", "Ti", "Al", "Al", "Al", "Al", "Al", "Al", "Al", "Al", "Al", "Al", "Ti", "Ti", "Ti", "Ti", "Ti", "Ti", "Ti", "Ti", "Ti", "Ti", "Al", "Al", "Al", "Al", "Al", "Al", "Al", "Al", "Al", "Al"], "positions_angstrom": [[5.189, 26.963, 5.5], [2.594, 4.494, 5.5], [5.189, 8.987, 5.5], [2.594, 13.481, 5.5], [5.189, 17.975, 5.5], [2.594, 22.469, 5.5], [1.933, -0.0, 5.515], [4.527, 4.494, 5.515], [1.933, 8.987, 5.515], [4.527, 13.481, 5.515], [1.933, 17.975, 5.515], [4.527, 22.469, 5.515], [1.628, 2.819, 5.515], [4.222, 7.313, 5.515], [1.628, 11.807, 5.515], [4.222, 16.301, 5.515], [1.628, 20.794, 5.515], [4.222, 25.288, 5.515], [4.222, 1.674, 5.515], [1.628, 6.168, 5.515], [4.222, 10.662, 5.515], [1.628, 15.155, 5.515], [4.222, 19.649, 5.515], [1.628, 24.143, 5.515], [5.189, 2.996, 6.701], [2.594, 7.49, 6.701], [5.189, 11.983, 6.701], [2.594, 16.477, 6.701], [5.189, 20.971, 6.701], [2.594, 25.465, 6.701], [2.594, 1.498, 6.701], [5.189, 5.992, 6.701], [2.594, 10.486, 6.701], [5.189, 14.979, 6.701], [2.594, 19.473, 6.701], [5.189, 23.967, 6.701], [0.0, 0.0, 8.281], [2.594, 4.494, 8.281], [0.0, 8.988, 8.281], [2.594, 13.481, 8.281], [0.0, 17.975, 8.281], [2.594, 22.469, 8.281], [2.038, 0.0, 8.281], [4.632, 4.494, 8.281], [2.038, 8.988, 8.281], [4.632, 13.481, 8.281], [2.038, 17.975, 8.281], [4.632, 22.469, 8.281], [1.576, 2.729, 8.281], [4.17, 7.223, 8.281], [1.576, 11.717, 8.281], [4.17, 16.21, 8.281], [1.576, 20.704, 8.281], [4.17, 25.198, 8.281], [4.17, 1.765, 8.281], [1.576, 6.259, 8.281], [4.17, 10.752, 8.281], [1.576, 15.246, 8.281], [4.17, 19.74, 8.281], [1.576, 24.234, 8.281], [0.005, 2.988, 9.714], [2.589, 7.491, 9.737], [-0.004, 11.984, 9.713], [2.59, 16.484, 9.716], [-0.002, 20.973, 9.714], [2.594, 25.461, 9.708], [2.591, 1.49, 9.715], [-0.003, 5.99, 9.714], [2.589, 10.483, 9.737], [0.005, 14.986, 9.714], [2.594, 19.476, 9.708], [-0.002, 23.964, 9.714], [5.18, 26.946, 11.28], [2.61, 4.485, 11.28], [5.167, 8.986, 11.365], [2.609, 13.487, 11.28], [5.18, 17.991, 11.281], [2.605, 22.468, 11.319], [2.02, 26.959, 11.188], [4.634, 4.47, 11.159], [2.008, 8.988, 11.217], [4.635, 13.506, 11.158], [2.021, 17.981, 11.19], [4.626, 22.471, 11.185], [1.585, 2.739, 11.181], [4.16, 7.216, 11.21], [1.576, 11.748, 11.173], [4.166, 16.24, 11.165], [1.581, 20.727, 11.179], [4.166, 25.195, 11.185], [4.167, 1.734, 11.166], [1.577, 6.225, 11.175], [4.161, 10.758, 11.211], [1.586, 15.233, 11.182], [4.167, 19.743, 11.186], [1.582, 24.21, 11.18], [-0.045, 2.93, 12.587], [2.554, 7.452, 12.65], [-0.005, 12.025, 12.58], [2.601, 16.451, 12.599], [0.014, 20.965, 12.598], [2.569, 25.456, 12.576], [2.601, 1.521, 12.597], [5.184, 5.948, 12.58], [2.556, 10.522, 12.652], [5.14, 15.043, 12.587], [2.569, 19.481, 12.578], [5.204, 23.974, 12.6], [8.984, 2.299, 15.024], [9.011, 4.946, 14.777], [9.223, 7.622, 14.954], [9.229, 10.365, 14.956], [9.015, 13.043, 14.772], [8.991, 15.686, 15.027], [8.936, 18.343, 14.774], [8.777, 21.078, 14.856], [8.771, 23.864, 14.853], [8.934, 26.601, 14.772], [6.31, 0.95, 14.809], [6.392, 3.671, 14.869], [6.508, 6.358, 14.956], [6.599, 8.995, 14.83], [6.512, 11.631, 14.956], [6.397, 14.319, 14.87], [6.314, 17.037, 14.807], [6.246, 19.761, 14.906], [6.15, 22.472, 14.842], [6.243, 25.188, 14.904], [5.375, 2.29, 17.241], [5.368, 4.985, 17.211], [5.438, 7.671, 17.236], [5.44, 10.317, 17.238], [5.37, 13.002, 17.212], [5.38, 15.695, 17.242], [5.29, 18.391, 17.162], [5.249, 21.117, 17.22], [5.248, 23.831, 17.218], [5.287, 26.558, 17.161], [7.913, 0.92, 17.195], [7.957, 3.645, 17.203], [8.02, 6.314, 17.212], [8.04, 8.995, 17.196], [8.021, 11.675, 17.212], [7.96, 14.343, 17.205], [7.916, 17.068, 17.196], [7.875, 19.762, 17.175], [7.839, 22.475, 17.147], [7.875, 25.188, 17.174], [6.961, 2.254, 19.524], [6.961, 4.95, 19.524], [6.961, 7.647, 19.524], [6.961, 10.343, 19.524], [6.961, 13.039, 19.524], [6.961, 15.736, 19.524], [6.961, 18.432, 19.524], [6.961, 21.128, 19.524], [6.961, 23.824, 19.524], [6.961, 26.521, 19.524], [9.555, 0.906, 19.524], [9.555, 3.602, 19.524], [9.555, 6.299, 19.524], [9.555, 8.995, 19.524], [9.555, 11.691, 19.524], [9.555, 14.387, 19.524], [9.555, 17.084, 19.524], [9.555, 19.78, 19.524], [9.555, 22.476, 19.524], [9.555, 25.173, 19.524], [8.64, 2.254, 21.832], [8.64, 4.95, 21.832], [8.64, 7.647, 21.832], [8.64, 10.343, 21.832], [8.64, 13.039, 21.832], [8.64, 15.736, 21.832], [8.64, 18.432, 21.832], [8.64, 21.128, 21.832], [8.64, 23.824, 21.832], [8.64, 26.521, 21.832], [6.046, 0.906, 21.832], [6.046, 3.602, 21.832], [6.046, 6.299, 21.832], [6.046, 8.995, 21.832], [6.046, 11.691, 21.832], [6.046, 14.387, 21.832], [6.046, 17.084, 21.832], [6.046, 19.78, 21.832], [6.046, 22.476, 21.832], [6.046, 25.173, 21.832]]}, "structure_relaxed_by_DFT": {"cell_angstrom": [[5.189, 0.0, 0.0], [0.0, 26.963, 0.0], [0.0, 0.0, 27.332]], "elements": ["Ta", "Ta", "Ta", "Ta", "Ta", "Ta", "N", "N", "N", "N", "N", "N", "N", "N", "N", "N", "N", "N", "N", "N", "N", "N", "N", "N", "Ta", "Ta", "Ta", "Ta", "Ta", "Ta", "Ta", "Ta", "Ta", "Ta", "Ta", "Ta", "Ta", "Ta", "Ta", "Ta", "Ta", "Ta", "N", "N", "N", "N", "N", "N", "N", "N", "N", "N", "N", "N", "N", "N", "N", "N", "N", "N", "Ta", "Ta", "Ta", "Ta", "Ta", "Ta", "Ta", "Ta", "Ta", "Ta", "Ta", "Ta", "Ta", "Ta", "Ta", "Ta", "Ta", "Ta", "N", "N", "N", "N", "N", "N", "N", "N", "N", "N", "N", "N", "N", "N", "N", "N", "N", "N", "Ta", "Ta", "Ta", "Ta", "Ta", "Ta", "Ta", "Ta", "Ta", "Ta", "Ta", "Ta", "Ti", "Ti", "Ti", "Ti", "Ti", "Ti", "Ti", "Ti", "Ti", "Ti", "Al", "Al", "Al", "Al", "Al", "Al", "Al", "Al", "Al", "Al", "Ti", "Ti", "Ti", "Ti", "Ti", "Ti", "Ti", "Ti", "Ti", "Ti", "Al", "Al", "Al", "Al", "Al", "Al", "Al", "Al", "Al", "Al", "Ti", "Ti", "Ti", "Ti", "Ti", "Ti", "Ti", "Ti", "Ti", "Ti", "Al", "Al", "Al", "Al", "Al", "Al", "Al", "Al", "Al", "Al", "Ti", "Ti", "Ti", "Ti", "Ti", "Ti", "Ti", "Ti", "Ti", "Ti", "Al", "Al", "Al", "Al", "Al", "Al", "Al", "Al", "Al", "Al"], "positions_angstrom": [[5.189, 26.963, 5.5], [2.594, 4.494, 5.5], [5.189, 8.987, 5.5], [2.594, 13.481, 5.5], [5.189, 17.975, 5.5], [2.594, 22.469, 5.5], [1.933, -0.0, 5.515], [4.527, 4.494, 5.515], [1.933, 8.987, 5.515], [4.527, 13.481, 5.515], [1.933, 17.975, 5.515], [4.527, 22.469, 5.515], [1.628, 2.819, 5.515], [4.222, 7.313, 5.515], [1.628, 11.807, 5.515], [4.222, 16.301, 5.515], [1.628, 20.794, 5.515], [4.222, 25.288, 5.515], [4.222, 1.674, 5.515], [1.628, 6.168, 5.515], [4.222, 10.662, 5.515], [1.628, 15.155, 5.515], [4.222, 19.649, 5.515], [1.628, 24.143, 5.515], [5.189, 2.996, 6.701], [2.594, 7.49, 6.701], [5.189, 11.983, 6.701], [2.594, 16.477, 6.701], [5.189, 20.971, 6.701], [2.594, 25.465, 6.701], [2.594, 1.498, 6.701], [5.189, 5.992, 6.701], [2.594, 10.486, 6.701], [5.189, 14.979, 6.701], [2.594, 19.473, 6.701], [5.189, 23.967, 6.701], [0.0, 0.0, 8.281], [2.594, 4.494, 8.281], [0.0, 8.988, 8.281], [2.594, 13.481, 8.281], [0.0, 17.975, 8.281], [2.594, 22.469, 8.281], [2.038, 0.0, 8.281], [4.632, 4.494, 8.281], [2.038, 8.988, 8.281], [4.632, 13.481, 8.281], [2.038, 17.975, 8.281], [4.632, 22.469, 8.281], [1.576, 2.729, 8.281], [4.17, 7.223, 8.281], [1.576, 11.717, 8.281], [4.17, 16.21, 8.281], [1.576, 20.704, 8.281], [4.17, 25.198, 8.281], [4.17, 1.765, 8.281], [1.576, 6.259, 8.281], [4.17, 10.752, 8.281], [1.576, 15.246, 8.281], [4.17, 19.74, 8.281], [1.576, 24.234, 8.281], [0.008, 2.984, 9.7], [2.594, 7.491, 9.716], [-0.001, 11.992, 9.699], [2.599, 16.487, 9.697], [-0.002, 20.974, 9.694], [2.596, 25.463, 9.688], [2.599, 1.489, 9.697], [-0.001, 5.983, 9.7], [2.594, 10.485, 9.716], [0.008, 14.991, 9.7], [2.596, 19.475, 9.688], [-0.002, 23.964, 9.693], [5.196, 26.933, 11.24], [2.614, 4.482, 11.259], [5.176, 8.988, 11.332], [2.613, 13.494, 11.257], [5.196, 18.005, 11.241], [2.611, 22.469, 11.283], [2.03, 26.946, 11.144], [4.636, 4.462, 11.144], [2.015, 8.988, 11.201], [4.635, 13.514, 11.142], [2.03, 17.992, 11.145], [4.628, 22.469, 11.151], [1.601, 2.728, 11.172], [4.163, 7.224, 11.175], [1.579, 11.755, 11.154], [4.183, 16.251, 11.145], [1.581, 20.73, 11.14], [4.174, 25.19, 11.146], [4.184, 1.724, 11.145], [1.58, 6.221, 11.154], [4.163, 10.751, 11.175], [1.6, 15.247, 11.172], [4.173, 19.748, 11.146], [1.582, 24.209, 11.14], [-0.025, 2.928, 12.567], [2.553, 7.422, 12.611], [-0.032, 12.02, 12.555], [2.625, 16.504, 12.572], [0.002, 20.971, 12.564], [2.585, 25.443, 12.547], [2.626, 1.469, 12.57], [5.159, 5.956, 12.556], [2.554, 10.555, 12.61], [5.162, 15.046, 12.567], [2.584, 19.497, 12.547], [5.192, 23.968, 12.564], [8.927, 2.356, 14.998], [8.916, 4.99, 14.733], [9.173, 7.636, 14.924], [9.175, 10.353, 14.925], [8.92, 13.001, 14.73], [8.935, 15.634, 15.002], [8.817, 18.302, 14.757], [8.714, 21.081, 14.798], [8.712, 23.866, 14.798], [8.814, 26.647, 14.756], [6.217, 1.004, 14.721], [6.316, 3.714, 14.875], [6.473, 6.377, 14.931], [6.527, 8.994, 14.752], [6.476, 11.613, 14.929], [6.322, 14.279, 14.877], [6.221, 16.986, 14.722], [6.188, 19.707, 14.833], [6.13, 22.473, 14.79], [6.186, 25.243, 14.83], [5.341, 2.303, 17.214], [5.321, 5.005, 17.174], [5.408, 7.675, 17.204], [5.408, 10.316, 17.205], [5.322, 12.985, 17.173], [5.343, 15.687, 17.216], [5.299, 18.378, 17.092], [5.242, 21.109, 17.159], [5.242, 23.842, 17.158], [5.298, 26.574, 17.091], [7.883, 0.931, 17.152], [7.918, 3.656, 17.162], [7.979, 6.315, 17.167], [8.006, 8.995, 17.166], [7.98, 11.675, 17.166], [7.92, 14.334, 17.162], [7.885, 17.058, 17.153], [7.854, 19.757, 17.123], [7.833, 22.475, 17.097], [7.853, 25.194, 17.122], [6.955, 2.254, 19.467], [6.955, 4.95, 19.467], [6.955, 7.647, 19.467], [6.955, 10.343, 19.467], [6.955, 13.039, 19.467], [6.955, 15.735, 19.467], [6.955, 18.432, 19.467], [6.955, 21.128, 19.467], [6.955, 23.824, 19.467], [6.955, 26.521, 19.467], [9.55, 0.906, 19.467], [9.55, 3.602, 19.467], [9.55, 6.298, 19.467], [9.55, 8.995, 19.467], [9.55, 11.691, 19.467], [9.55, 14.387, 19.467], [9.55, 17.084, 19.467], [9.55, 19.78, 19.467], [9.55, 22.476, 19.467], [9.55, 25.172, 19.467], [8.634, 2.254, 21.774], [8.634, 4.95, 21.774], [8.634, 7.647, 21.774], [8.634, 10.343, 21.774], [8.634, 13.039, 21.774], [8.634, 15.735, 21.774], [8.634, 18.432, 21.774], [8.634, 21.128, 21.774], [8.634, 23.824, 21.774], [8.634, 26.521, 21.774], [6.04, 0.906, 21.774], [6.04, 3.602, 21.774], [6.04, 6.298, 21.774], [6.04, 8.995, 21.774], [6.04, 11.691, 21.774], [6.04, 14.387, 21.774], [6.04, 17.084, 21.774], [6.04, 19.78, 21.774], [6.04, 22.476, 21.774], [6.04, 25.172, 21.774]]}, "work_of_adhesion_is_capped": "The calculated work to part is larger than the metal's own work of cohesion, so the work of adhesion is the latter. The work to part is the interface's, and a margin of under about 0.1 J/m² doesn't settle which would break first.", "notes_on_the_results": {"warnings": ["By PET-MAD's energies of known phases, these two would react, by 0.22 eV an atom. This is their contact before any new phase has grown."]}, "run_times": ["search of a film's placings with PET-MAD (188 atoms): 117 s on 16 vCPUs (AMD EPYC).", "r²SCAN+rVV10 relaxation of a slab, 5 runs (80 to 188 atoms): 38 to 336 s each on 16 vCPUs (AMD EPYC, Intel Xeon)."]}